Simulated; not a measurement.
{"material": "amorphous SiO₂/largely crystalline HfO₂ with an oxide layer of 50% Ga and 50% Gd", "family": "dipole layers between amorphous silica and largely crystalline hafnia", "design": {"dopant": "Ga", "codopant": "Gd", "share": 50}, "added_cations_1e14_per_cm2": {"Ga": 3.63, "Gd": 3.63}, "method": "Learned potentials made this structure. NEP89 quenched the two films, and PET-MAD relaxed them, and then, with every mass set to 25 u, melted the middle of the stack at 5000 K, held it at 3200 K for 4.5 ps, cooled it to 1400 K in 9 ps and then to 100 K, and relaxed it. r²SCAN in VASP at 420 eV (PAW, Γ point, dipole correction) then relaxed it for up to 12 steps, towards 0.12 eV/Å. Atoms tagged 0 stayed where the potentials put them, and those tagged 2 moved as one body. A threshold shift is the vacuum step of a blank, which is the same stack with a layer of HfO₂, less this stack's. The learned potential is poor for open 4f shells, so it melted Y in place of Gd, and only the DFT relaxation tells the two apart. There Gd is trivalent, with its 4f electrons held in the core, so their levels are left out of the gap. Our DFT code has no PAW file of Eu, Gd or Yb with 4f in the core, so VASP calculated these cells. The undoped ones are our DFT code's.", "check_against_measurements": "This method missed its check: for six elements, differences between mean shifts were 0.32 V off, where 0.25 was allowed and predicting no change gives 0.44. That supports a large change's direction, and not its size. The other quantities are unchecked. No measured shift was compared for Ga. Measured with Gd alone, in other stacks: about −0.35 V from a cap of unknown dose, though +0.11 V without the gate's silicon overlayer (Caraveo-Frescas et al., Applied Physics Letters, 2012).", "limits": "There is no silicon channel, gate metal or fixed charge, and the layer was put at the interface by hand. The potentials have no explicit long-range electrostatics. PET-MAD's energies favour large dipoles more than r²SCAN's do, so it probably exaggerates differences between layers. The slab's free faces can set its gap. The melt's height is fixed by an assumed volume for each oxide, which the added thickness mostly repeats.", "note": "This is one small glass. Its step scatters from glass to glass by 0.6 to 1.2 V, depending on the layer, so only the mean of many is a prediction. A state's shares are of its weight inside VASP's PAW spheres, and another division would give other shares.", "zero_of_the_shifts": "The blank only adds HfO₂ to HfO₂, which should shift nothing, yet its vacuum step lies 0.26 ± 0.05 V from that of the stack with no layer, for an unknown cause. So the zero of these shifts is unsure by about that much, and those from the blank were mostly more negative than the measured ones. This layer's mean shift is negative from the blank and positive from the stack with no layer, so the calculation doesn't show which way it moves a threshold.", "threshold_shift_of_all_cells_V": {"mean": -0.247, "standard_error": 0.072, "cells": 127, "mean_from_the_stack_with_no_layer": 0.017}, "r2SCAN": {"vacuum_step_hafnia_less_silica_eV": -0.128, "slab_gap_eV": 3.595, "highest_filled_state_shares": {"O": 0.95, "Si": 0.0, "Hf": 0.05, "Ga": 0.0, "Gd": 0.0}, "lowest_empty_state_shares": {"O": 0.38, "Si": 0.08, "Hf": 0.05, "Ga": 0.31, "Gd": 0.18}, "threshold_shift_V": -0.848, "largest_force_left_eV_per_angstrom": 0.223, "dopants": {"Ga": {"effective_coordination_number": 3.71, "oxygen_bond_angstrom": 1.847, "share_of_its_oxygens_on_Si": 0.42, "share_of_its_oxygens_on_Hf": 0.33}, "Gd": {"effective_coordination_number": 5.21, "oxygen_bond_angstrom": 2.285, "share_of_its_oxygens_on_Si": 0.39, "share_of_its_oxygens_on_Hf": 0.44}}, "Si_O_Si_bridges": 44, "oxygens_on_one_Si": 8, "O_O_bonds": 0}, "structure_from_the_learned_potentials": {"cell_angstrom": [10.5, 10.5, 29.0], "elements": "O O O O O O Si O Si Si Si O O O O O Si Si Si O O O O O O Si Si Si O O O Si O O O O Si O O O O Si O O O O Si Si O O Si Si O O Si O O O O O Si Si Si Si O O O Si O O O Si O O Hf O O Hf O Hf O O O Hf O Hf O O O O Hf O Hf Hf Hf Hf O O O O O O Hf O O O Hf O Hf O O O O Hf O O Hf Hf O O O Hf O O Hf O Hf O O O Hf Hf O O O Hf Hf O O O O Hf O O O O O Ga O Gd O O Gd Ga O Ga Gd O O O Gd Ga O O", "tags": "10111001101101000101001001100010000101111001000010001111001111100101010121112212222122111221211121121122211112112222121221122112211122122111222111111111111111111111", "positions_angstrom": [[8.061, 2.744, 9.783], [5.072, 6.774, 6.517], [5.81, 3.95, 9.201], [7.7, 5.52, 9.774], [1.942, 8.406, 11.674], [7.881, 7.636, 6.18], [1.552, 8.604, 6.522], [7.236, 7.678, 11.051], [4.572, 4.937, 9.532], [4.148, 9.952, 6.355], [7.995, 0.497, 11.776], [5.23, 6.316, 10.107], [2.979, 3.093, 6.424], [4.284, 2.658, 12.509], [3.766, 5.393, 8.247], [9.77, 1.144, 8.612], [4.413, 2.364, 6.656], [8.406, 8.105, 12.087], [8.202, 1.289, 9.016], [3.553, 4.082, 10.453], [1.189, 4.68, 8.006], [5.832, 3.13, 6.348], [1.633, 2.943, 11.645], [2.469, 7.542, 7.387], [9.342, 5.638, 5.459], [2.123, 8.589, 13.254], [3.25, 2.68, 11.213], [9.357, 4.074, 5.906], [6.7, 7.83, 8.372], [0.802, 9.751, 7.386], [1.016, 6.942, 9.672], [0.252, 5.694, 8.867], [4.373, 0.968, 5.808], [9.897, 6.681, 7.867], [2.63, 5.498, 5.924], [9.8, 8.091, 11.261], [3.447, 0.871, 8.809], [9.358, 1.194, 12.202], [0.722, 9.732, 9.876], [6.626, 3.87, 11.693], [10.011, 4.012, 12.686], [7.42, 2.819, 6.628], [1.883, 1.278, 8.626], [1.512, 5.552, 12.208], [0.444, 3.66, 5.818], [4.423, 2.023, 8.244], [1.805, 4.212, 6.549], [0.62, 0.262, 8.625], [7.946, 9.578, 12.553], [3.784, 10.035, 7.948], [9.432, 7.019, 6.327], [6.34, 7.835, 6.794], [3.408, 9.407, 13.817], [10.431, 4.702, 10.152], [6.735, 6.875, 9.763], [2.61, 7.103, 13.932], [8.34, 2.939, 5.22], [7.462, 1.465, 7.561], [0.28, 6.016, 14.56], [3.544, 1.258, 10.444], [5.982, 2.688, 12.636], [0.638, 4.348, 11.564], [1.749, 5.699, 13.829], [3.541, 6.37, 6.972], [8.438, 3.956, 7.304], [7.811, 0.2, 10.131], [2.795, 9.296, 5.65], [7.143, 4.012, 10.127], [5.598, 9.187, 6.23], [8.698, 7.246, 13.433], [0.24, 7.899, 5.783], [0.74, 8.264, 10.571], [7.724, 3.114, 21.762], [6.1, 2.905, 14.222], [2.234, 6.628, 19.632], [6.306, 8.279, 19.775], [7.724, 10.116, 21.763], [3.886, 1.361, 22.259], [0.806, 3.146, 18.145], [1.22, 6.61, 23.355], [7.768, 1.363, 23.72], [10.252, 6.612, 21.961], [10.251, 3.112, 21.963], [7.474, 3.051, 19.64], [2.515, 4.86, 23.731], [1.22, 3.11, 23.355], [3.59, 8.364, 20.074], [3.99, 8.575, 16.37], [1.057, 1.368, 19.98], [7.767, 4.862, 23.718], [6.475, 3.109, 23.349], [3.54, 10.146, 18.241], [9.138, 4.861, 22.247], [2.269, 3.145, 19.666], [4.832, 4.837, 18.287], [7.453, 10.067, 19.609], [0.074, 1.36, 23.775], [8.854, 6.502, 18.178], [8.947, 10.18, 18.243], [5.328, 1.359, 23.78], [6.055, 10.105, 18.077], [6.627, 1.294, 12.177], [1.221, 10.109, 23.355], [0.074, 4.862, 23.777], [2.474, 6.614, 21.773], [6.35, 4.881, 19.645], [10.194, 4.859, 18.57], [8.868, 4.788, 20.119], [4.88, 1.32, 18.375], [10.25, 10.11, 21.964], [1.073, 8.444, 19.627], [6.368, 1.332, 19.906], [4.998, 10.11, 21.968], [6.474, 6.609, 23.348], [2.515, 1.364, 23.732], [5.327, 8.359, 23.78], [4.797, 8.393, 18.306], [9.138, 1.361, 22.247], [8.893, 1.458, 20.109], [2.473, 3.115, 21.772], [7.725, 6.614, 21.762], [7.466, 6.629, 19.603], [1.019, 10.481, 17.787], [2.515, 8.363, 23.729], [3.887, 8.36, 22.258], [1.09, 4.873, 20.013], [10.024, 8.252, 18.219], [5.328, 4.86, 23.78], [7.767, 8.362, 23.717], [0.839, 6.488, 18.085], [2.166, 10.148, 19.672], [10.185, 1.395, 18.503], [0.073, 8.359, 23.777], [4.999, 3.11, 21.968], [6.178, 6.758, 17.666], [6.475, 10.109, 23.349], [9.138, 8.36, 22.247], [3.613, 1.423, 20.079], [3.679, 6.538, 18.223], [8.833, 8.313, 20.051], [4.999, 6.609, 21.966], [3.886, 4.86, 22.259], [2.473, 10.116, 21.773], [3.612, 4.829, 20.115], [2.044, 1.557, 14.759], [8.782, 3.093, 18.006], [2.424, 4.453, 14.483], [4.345, 8.035, 14.711], [9.36, 3.023, 15.01], [0.235, 2.011, 13.624], [3.603, 3.201, 18.117], [9.832, 8.347, 16.284], [7.346, 3.212, 16.087], [6.368, 6.165, 15.871], [5.306, 4.62, 16.24], [9.342, 4.774, 14.325], [3.86, 2.95, 15.052], [4.37, 1.305, 16.359], [6.191, 2.922, 17.982], [0.763, 9.032, 13.989], [2.658, 10.43, 16.117], [9.982, 7.817, 14.627], [7.954, 5.245, 15.463], [5.791, 7.094, 14.448]]}, "structure_after_r2SCAN": {"cell_angstrom": [10.5, 10.5, 29.0], "elements": "O O O O O O Si O Si Si Si O O O O O Si Si Si O O O O O O Si Si Si O O O Si O O O O Si O O O O Si O O O O Si Si O O Si Si O O Si O O O O O Si Si Si Si O O O Si O O O Si O O Hf O O Hf O Hf O O O Hf O Hf O O O O Hf O Hf Hf Hf Hf O O O O O O Hf O O O Hf O Hf O O O O Hf O O Hf Hf O O O Hf O O Hf O Hf O O O Hf Hf O O O Hf Hf O O O O Hf O O O O O Ga O Gd O O Gd Ga O Ga Gd O O O Gd Ga O O", "tags": "10111001101101000101001001100010000101111001000010001111001111100101010121112212222122111221211121121122211112112222121221122112211122122111222111111111111111111111", "positions_angstrom": [[8.056, 2.738, 9.776], [5.072, 6.774, 6.517], [5.816, 3.95, 9.166], [7.688, 5.511, 9.779], [1.945, 8.354, 11.613], [7.881, 7.636, 6.18], [1.552, 8.604, 6.522], [7.214, 7.686, 11.022], [4.57, 4.92, 9.524], [4.148, 9.952, 6.355], [7.951, 0.455, 11.734], [5.221, 6.3, 10.101], [2.979, 3.093, 6.424], [4.237, 2.627, 12.456], [3.766, 5.393, 8.247], [9.77, 1.144, 8.612], [4.413, 2.364, 6.656], [8.392, 8.088, 12.05], [8.202, 1.289, 9.016], [3.541, 4.046, 10.406], [1.189, 4.68, 8.006], [5.832, 3.13, 6.348], [1.589, 2.914, 11.555], [2.469, 7.542, 7.387], [9.342, 5.638, 5.459], [2.188, 8.481, 13.183], [3.21, 2.659, 11.178], [9.357, 4.074, 5.906], [6.7, 7.83, 8.372], [0.802, 9.751, 7.386], [1.016, 6.935, 9.648], [0.252, 5.694, 8.867], [4.373, 0.968, 5.808], [9.897, 6.681, 7.867], [2.63, 5.498, 5.924], [9.774, 8.106, 11.198], [3.447, 0.871, 8.809], [9.307, 1.164, 12.15], [0.734, 9.731, 9.866], [6.575, 3.83, 11.669], [9.958, 3.996, 12.618], [7.42, 2.819, 6.628], [1.883, 1.278, 8.626], [1.485, 5.514, 12.124], [0.444, 3.66, 5.818], [4.423, 2.023, 8.244], [1.805, 4.212, 6.549], [0.62, 0.262, 8.625], [7.915, 9.548, 12.538], [3.784, 10.035, 7.948], [9.432, 7.019, 6.327], [6.34, 7.835, 6.794], [3.49, 9.313, 13.657], [10.384, 4.688, 10.107], [6.721, 6.865, 9.755], [2.652, 6.99, 13.835], [8.34, 2.939, 5.22], [7.462, 1.465, 7.561], [0.29, 5.983, 14.487], [3.536, 1.227, 10.431], [5.916, 2.62, 12.576], [0.594, 4.312, 11.51], [1.74, 5.62, 13.747], [3.541, 6.37, 6.972], [8.438, 3.956, 7.304], [7.799, 0.162, 10.084], [2.795, 9.296, 5.65], [7.13, 3.999, 10.125], [5.598, 9.187, 6.23], [8.721, 7.183, 13.344], [0.24, 7.899, 5.783], [0.728, 8.255, 10.542], [7.596, 2.957, 21.549], [6.05, 2.777, 14.156], [2.135, 6.481, 19.43], [6.212, 8.134, 19.628], [7.595, 9.958, 21.55], [3.757, 1.203, 22.046], [0.704, 2.992, 17.961], [1.092, 6.452, 23.142], [7.639, 1.205, 23.506], [10.124, 6.454, 21.748], [10.123, 2.954, 21.75], [7.369, 2.903, 19.469], [2.386, 4.703, 23.518], [1.092, 2.952, 23.142], [3.474, 8.197, 19.892], [4.018, 8.4, 16.217], [0.955, 1.225, 19.812], [7.639, 4.704, 23.505], [6.346, 2.952, 23.136], [3.482, 9.965, 18.092], [9.009, 4.703, 22.034], [2.17, 2.991, 19.444], [4.737, 4.682, 18.134], [7.371, 9.917, 19.43], [-0.054, 1.203, 23.562], [8.767, 6.341, 18.003], [8.896, 10.02, 18.109], [5.2, 1.202, 23.567], [5.99, 9.938, 17.911], [6.558, 1.237, 12.072], [1.092, 9.952, 23.142], [-0.055, 4.704, 23.564], [2.346, 6.456, 21.56], [6.255, 4.741, 19.469], [10.102, 4.703, 18.388], [8.765, 4.631, 19.92], [4.816, 1.136, 18.205], [10.122, 9.952, 21.751], [0.984, 8.299, 19.418], [6.276, 1.173, 19.714], [4.87, 9.952, 21.754], [6.346, 6.451, 23.135], [2.387, 1.206, 23.519], [5.199, 8.201, 23.567], [4.727, 8.238, 18.17], [9.009, 1.203, 22.034], [8.775, 1.302, 19.921], [2.344, 2.957, 21.559], [7.597, 6.456, 21.549], [7.365, 6.481, 19.424], [0.97, 10.389, 17.622], [2.387, 8.205, 23.516], [3.758, 8.202, 22.045], [1.004, 4.72, 19.8], [9.924, 8.075, 18.083], [5.199, 4.702, 23.567], [7.638, 8.204, 23.504], [0.745, 6.336, 17.896], [2.066, 10.009, 19.477], [10.1, 1.244, 18.35], [-0.055, 8.201, 23.564], [4.87, 2.952, 21.754], [6.118, 6.642, 17.546], [6.346, 9.951, 23.136], [9.01, 8.202, 22.034], [3.504, 1.294, 19.853], [3.599, 6.388, 18.052], [8.726, 8.148, 19.861], [4.871, 6.452, 21.753], [3.757, 4.702, 22.046], [2.344, 9.959, 21.56], [3.513, 4.643, 19.899], [2.048, 1.423, 14.656], [8.692, 2.937, 17.863], [2.298, 4.293, 14.353], [4.472, 7.989, 14.549], [9.401, 2.99, 14.983], [0.244, 1.972, 13.58], [3.478, 3.08, 17.829], [9.742, 8.309, 16.166], [7.309, 3.094, 15.97], [6.342, 6.079, 15.759], [5.256, 4.55, 16.096], [9.353, 4.734, 14.282], [3.803, 2.857, 15.102], [4.366, 1.077, 16.212], [6.062, 2.8, 17.842], [0.864, 8.954, 13.976], [2.593, 10.239, 15.971], [10.007, 7.768, 14.536], [7.92, 5.156, 15.356], [5.88, 6.992, 14.27]]}, "run_times": ["melt and quench of 2 cells with the learned potential PET-MAD, 64 runs (164 atoms): 2,057 to 6,006 s each on 4 vCPUs (AMD EPYC, Intel Xeon).", "r²SCAN relaxation in VASP, 128 runs (164 atoms): 803 to 10,857 s each on 16 vCPUs (AMD EPYC, Intel Xeon).", "HSE06 single point in VASP, 4 runs (164 atoms): 1,574 to 2,315 s each on 16 vCPUs (AMD EPYC, Intel Xeon)."]}